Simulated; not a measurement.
{"film": "amorphous In–Ga–Zn oxide (In:Ga:Zn = 1:1:2)", "defect": "one added H", "method": "Plane-wave PAW DFT in VASP 6.6.1, with the potentials In_d, Ga_d_GW, Zn, O and H, at 450 eV, in a periodic amorphous cell of about 72 metal atoms, made self-consistent at the one k-point (¼, ¼, ¼). Each run begins with a rough one in PBEsol, which in a charged cell gives a BRMIX warning, as it starts from neutral atoms. Every run is a single point at a structure that r²SCAN relaxed in our DFT code, in a cell that a learned potential had quenched. A defect's structure is a minimum from a search about one site. It needn't be the lowest there, nor its charge the stable one. The cell has one defect for about 100 O, and a uniform background cancels any charge. Its O are matched to the perfect film's by the least movement, which also names any vacant site, and a distance from the defect is from the nearest of that site and its H. The O K edge is the absorption of X-rays by one O's 1s electron, in the dipole approximation, as the mean of three polarisations. The cell is made self-consistent, without spin, with a whole 1s electron or half of one taken from that O and from the cell, in the meta-GGA r²SCAN or LAK. With that density held, the empty levels are found at four special k-points. A line's energy is its level, plus the cost in total energy of the whole hole in the same functional, plus one constant for each method, which puts crystalline ZnO's highest peak at 537.6 eV, the median of seven published spectra, which span 1.1 eV. Lines are Gaussians, 1 eV wide at half height, and there are no vibrations or excitations of a second electron. Everything is for 528 to 548 eV. The edge is where the cross-section first reaches 0.25 Mb, the mean energy is weighted by it, and a peak is a maximum that stands out by 3% of the highest. An initial-state shift is the depth of r²SCAN's 1s level with no hole, less the mean in the perfect cell. For that, the levels of the half of the atoms that lie furthest from the defect are aligned with the perfect cell's. The O is the hydroxyl's, or at a vacancy the one within 4 Å whose level the vacancy changes most, up or down. It's compared with the O at the same site of the perfect film. A film's spectrum would be the mean over all its O. The initial-state shifts aren't corrected for the charged defect's periodic images or background. In, Ga and Zn count as bonded to O within 2.65, 2.35 and 2.5 Å, and to H within 2.45, 2.2 and 2.25, and H to O within 1.3.", "film's_making": "The film is modelled by 8 cubic, periodic and stoichiometric cells of 162 atoms, with no surface and no hydrogen of their own. A learned potential cooled each from a melt, at 30 K/ps from 1,900 to 700 K, at no pressure. Most compositions were cooled more slowly, but those like this one then tend to crystallise. r²SCAN relaxed the cells to zero pressure, though a cube keeps a shear stress of about 1 GPa, and aged them: it put a vacancy (neutral, and +2) or a proton at each O, or a hydride beside each metal atom, relaxed, undid that and relaxed again, and kept any form that was over 0.04 eV lower with no O–O or metal–metal bond. A wider search can still find lower ones. A sputtered or ALD film isn't made so, and its structure may differ.", "known_errors": "At three sites in r²SCAN with a whole hole, a 3×3×3 mesh in place of the four k-points changed the cross-section by 1% on average, and moved the edge and peaks by at most 0.1 eV, though a faint peak can come or go. No larger cell was tried, and no second code has repeated a spectrum.", "lab_check": "Six measured peaks of crystalline β-Ga₂O₃, In₂O₃ and Mg(OH)₂ were compared with our nearest ones. On the scale that we had fixed beforehand, from the highest peaks of ZnO and MgO, r²SCAN's with a whole hole were 1.0 eV off on average, or 30% of the peaks' spacing, which misses our bar of 15%. That matched different peaks of MgO, so after seeing the spectra we set the scale here on ZnO alone. On it the miss is 0.5 eV (15%) with a whole hole in either functional, which is no fresh test. Half a hole does as well on the oxides, but gives no separate first peak in the hydroxide. The heights weren't checked, and we found no measured spectrum of a film like these or of a defect.", "series": "O K edges: added H atoms in amorphous In–Ga–Zn oxide (In:Ga:Zn = 1:1:2)", "cell": {"name": "cell 7, site 139", "atoms_with_no_defect": "In18 Ga18 Zn36 O90", "side_Å": 12.91, "film's_density_g/cm³": 5.67}, "charge": "+1", "hydrogen_is": "a hydroxyl", "atoms_within_4_Å_of_the_defect_or_described_below,_by_their_numbers_in_this_cell,_xyz_in_Å": "H 162: 0.00 0.00 0.00; O 98: -0.65 -0.64 0.37; O 145: 1.40 0.85 -1.25; Ga 34: -2.20 -0.61 -0.78; Zn 60: -1.31 0.08 2.18; O 139: -1.67 0.82 -1.79; Ga 22: 2.36 -0.71 -1.11; Zn 54: 0.07 0.85 -2.70; In 12: -0.34 -2.85 -0.22; O 91: 1.35 -2.28 -1.22; Zn 69: -1.89 2.38 -0.48; O 119: -2.33 1.58 1.28; O 127: 0.30 0.65 3.07; O 110: -1.92 -2.11 -1.81; O 77: 3.53 -0.62 0.26; Zn 44: 2.60 2.36 -1.24; O 126: -0.48 3.58 -0.94; O 147: -2.25 -2.90 0.72; O 94: 0.18 -0.80 -3.78; O 95: -3.89 -0.28 -0.18; O 128: 0.74 3.36 1.89; Zn 57: 1.70 2.04 2.93; O 75: -1.41 -1.47 3.42", "O": "atom 98", "is": "a hydroxyl's O", "neighbours_(and_how_many_O_each_metal_has)": "Ga at 1.93 Å (4 O), Zn at 2.06 Å (4 O), In at 2.31 Å (6 O); H at 0.982 Å", "from_the_defect_Å": 0.98, "in_the_perfect_film": "Ga at 1.82 Å (4 O), Zn at 1.90 Å (4 O), In at 2.10 Å (6 O)", "moved_from_there_Å": 0.18, "initial-state_shift_in_r²SCAN_eV": 1.64, "of_which_the_change_from_the_perfect_film_eV": 2.03, "absorption_in_the_perfect_film": {"cross-section_in_Mb_at_every_0.5_eV_from_528_eV": {"r²SCAN, whole hole": "0.00 0.00 0.00 0.00 0.00 0.01 0.05 0.11 0.23 0.41 0.58 0.80 1.04 1.04 0.85 0.76 0.78 0.77 0.78 0.81 0.74 0.63 0.61 0.65 0.62 0.58 0.55 0.51 0.49 0.47 0.45 0.45 0.43 0.39 0.34 0.30 0.28 0.28 0.28 0.29 0.30", "r²SCAN, half a hole": "0.00 0.00 0.00 0.00 0.01 0.04 0.07 0.14 0.23 0.33 0.45 0.65 0.93 1.05 0.96 0.91 0.87 0.83 0.86 0.90 0.87 0.83 0.84 0.82 0.79 0.77 0.73 0.69 0.63 0.58 0.60 0.58 0.53 0.47 0.40 0.37 0.34 0.33 0.33 0.32 0.34", "LAK, whole hole": "0.00 0.00 0.00 0.00 0.00 0.02 0.05 0.12 0.26 0.43 0.59 0.80 1.02 1.02 0.87 0.79 0.77 0.73 0.71 0.72 0.68 0.61 0.60 0.64 0.62 0.57 0.53 0.50 0.49 0.47 0.44 0.44 0.40 0.36 0.32 0.29 0.27 0.27 0.27 0.28 0.28"}, "peaks_in_eV_(and_Mb)": {"r²SCAN, whole hole": "534.2 (1.08), 537.5 (0.81), 539.5 (0.65)", "r²SCAN, half a hole": "534.4 (1.05), 537.5 (0.90)", "LAK, whole hole": "534.2 (1.05), 539.6 (0.64)"}, "edge_eV": {"r²SCAN, whole hole": 532.05, "r²SCAN, half a hole": 532.09, "LAK, whole hole": 531.98}, "mean_energy_eV": {"r²SCAN, whole hole": 538.57, "r²SCAN, half a hole": 538.95, "LAK, whole hole": 538.5}}, "absorption_with_the_defect": {"cross-section_in_Mb_at_every_0.5_eV_from_528_eV": {"r²SCAN, whole hole": "0.00 0.00 0.00 0.00 0.00 0.00 0.00 0.00 0.00 0.00 0.01 0.05 0.15 0.36 0.70 1.09 1.43 1.59 1.43 1.17 0.98 0.96 1.04 1.06 0.88 0.66 0.56 0.57 0.57 0.52 0.47 0.44 0.44 0.43 0.40 0.38 0.38 0.36 0.32 0.30 0.29", "r²SCAN, half a hole": "0.00 0.00 0.00 0.00 0.00 0.00 0.00 0.00 0.00 0.01 0.02 0.06 0.15 0.28 0.43 0.63 0.92 1.08 1.05 1.09 1.16 1.12 1.19 1.36 1.31 1.05 0.91 0.91 0.86 0.77 0.69 0.63 0.59 0.54 0.51 0.51 0.49 0.43 0.39 0.37 0.36", "LAK, whole hole": "0.00 0.00 0.00 0.00 0.00 0.00 0.00 0.00 0.00 0.00 0.02 0.05 0.15 0.38 0.73 1.10 1.44 1.61 1.42 1.10 0.92 0.92 0.99 0.99 0.82 0.64 0.56 0.56 0.57 0.52 0.47 0.44 0.43 0.43 0.41 0.38 0.37 0.35 0.32 0.30 0.29"}, "peaks_in_eV_(and_Mb)": {"r²SCAN, whole hole": "536.5 (1.59), 539.3 (1.07)", "r²SCAN, half a hole": "539.7 (1.38)", "LAK, whole hole": "536.5 (1.61), 539.2 (1.01)"}, "edge_eV": {"r²SCAN, whole hole": 534.28, "r²SCAN, half a hole": 534.4, "LAK, whole hole": 534.25}, "mean_energy_eV": {"r²SCAN, whole hole": 539.5, "r²SCAN, half a hole": 540.3, "LAK, whole hole": 539.49}}, "change_from_the_perfect_film_eV": {"edge": {"r²SCAN, whole hole": 2.23, "r²SCAN, half a hole": 2.31, "LAK, whole hole": 2.27}, "mean energy": {"r²SCAN, whole hole": 0.93, "r²SCAN, half a hole": 1.35, "LAK, whole hole": 0.98}}, "run_times": ["r²SCAN ground state, with core levels and field gradients, in VASP, 2 runs (162 to 163 atoms): 539 to 710 s each on 16 vCPUs (AMD EPYC, Intel Xeon).", "r²SCAN single point with a core hole, and its absorption at that density, in VASP, 2 runs (162 to 163 atoms): 2,067 to 2,222 s each on 16 vCPUs (AMD EPYC, Intel Xeon).", "r²SCAN single point with half a core hole, and its absorption at that density, in VASP, 2 runs (162 to 163 atoms): 1,514 to 3,199 s each on 16 vCPUs (AMD EPYC).", "LAK single point with a core hole, and its absorption at that density, in VASP, 2 runs (162 to 163 atoms): 2,310 to 2,972 s each on 16 vCPUs (AMD EPYC, Intel Xeon).", "LAK ground state, with core levels and field gradients, in VASP, 2 runs (162 to 163 atoms): 796 to 825 s each on 16 vCPUs (AMD EPYC)."]}